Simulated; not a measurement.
{"formula": "CaLaY4", "space_group": "C2/m", "property": "magnetic ground state among collinear orders", "method": {"name": "r²SCAN", "program": "dft", "known_error": "On metals with no moment on V to Ni or in an f shell in our tests, it told rightly whether a magnet has a net moment or is an antiferromagnet in 4 of 7, gave moments to 7 of 18 that have no magnetic order, and made weak magnets' moments several times too large. Its competing phases and elements may have used any of our builds. Put on one zero, their energies agreed within 0.13 meV per atom in nine of ten, but about one magnetic run in fifty ended in another state."}, "notes": ["The moments are spins alone, and a site's is that within a sphere whose radius is about 0.4 of its atom's shortest bond.", "A label such as Y1 counts that element's sites, in the structure's order.", "r²SCAN can give a metal moments that are too large, or that the real one lacks, and can choose the wrong order."], "caution": "Some of these results are doubtful; see the notes after them.", "values": {"magnetic_order": "antiferromagnetic", "kind_of_order_is_decided_in_this_method": true, "net_moment_μB_per_formula_unit": 0.0, "site_moments_μB": {"Y1": [0.23, -0.23], "Y2": [0.24, -0.24]}, "list_of_orders": [{"order": "the ground state's order (spins opposed in all of the Y1–Y2 pairs at 3.54 Å and all of the Y1–Y1 pairs at 3.55 Å)", "energy_meV_per_magnetic_atom": -26}, {"order": "spins opposed in none of the Y1–Y2 pairs at 3.54 Å, all of the La–Y2 pairs at 3.73 Å, all of the La–Y1 pairs at 3.75 Å, all at 5.91 Å and none of the La–La pairs at 6.45 Å (0.2 μB on La and 0.3 μB on only 3/4 of the Y)", "energy_meV_per_magnetic_atom": -5.3}, {"order": "La opposed to Y (spins opposed in none of the Y1–Y2 pairs at 3.54 Å, none of the Y1–Y1 pairs at 3.55 Å, all of the La–Y2 pairs at 3.73 Å, all of the La–Y1 pairs at 3.75 Å, all at 5.91 Å and none of the La–La pairs at 6.45 Å) (0.2 μB on La)", "energy_meV_per_magnetic_atom": 0}]}, "structure": {"cell": {"a": 18.013, "b": 3.696, "c": 6.418, "beta": 96.76}, "sites": [["Ca", "2a", 0, 0, 0], ["La", "2d", 0, 0.5, 0.5], ["Y", "4i", 0.1692, 0, 0.3932], ["Y", "4i", 0.3286, 0, 0.1114]], "relaxed_in": "r²SCAN", "starting_structure": "a calculated one from the Alexandria database"}, "ground_state": {"method": "r²SCAN", "program": "dft", "energy_above_hull_meV_per_atom": 48}, "notes_on_the_results": {"notes": ["By their coarse meshes of k-points, the list's energies can be several meV off.", "Spins are opposed in all of the Y2–Y2 pairs at 3.54 Å and in all of the Y1–Y2 pairs at 3.57 Å. The spins form alternating (100) layers, 2.9 to 6.1 Å apart.", "This is the lowest state found from 31 collinear starts. The list's distances and energies, per Y, are from rougher runs with fewer k-points, on the structure relaxed from parallel spins. With the two compared states relaxed and with the full k-points, this state lies 28 meV per Y below the state that parallel spins led to. Some spins of a parallel start turned over by themselves, so there is no relaxed parallel state to compare with. The list leaves out further states, from +0.8 up."]}}